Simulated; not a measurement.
{"formula": "Ca3Mg4Rh4", "space_group": "Immm", "property": "Bader charges", "method": {"name": "r²SCAN, with Bader's analysis of the density", "program": "our DFT code", "known_error": "In our tests on over 100 crystals, our DFT code's and VASP's mean charges of an element differed by 0.01 e in the median, and by about 0.3 e at most, in perchlorates, where our DFT code's match a calculation with all the electrons."}, "notes": ["Sites are numbered by element in the order of the structure's list, and are given only where an element's atoms differ by 0.05 e or more.", "A Bader charge is not an oxidation state: in a salt it's usually smaller, and in an alloy it also counts how the atoms share the space.", "Our own script averages the atoms' charges, and gives any maximum of the density on a bond between two like atoms of a non-metal or metalloid to those atoms.", "Electrons between the atoms, as in an electride, count as an atom's unless the density has a maximum there."], "structure": {"cell": {"a": 4.359, "b": 7.198, "c": 14.32}, "sites": [["Ca", "2a", 0, 0, 0], ["Ca", "4j", 0.5, 0, 0.3834], ["Mg", "8l", 0, 0.3008, 0.3265], ["Rh", "4h", 0, 0.1761, 0.5], ["Rh", "4i", 0, 0, 0.2171]], "relaxed_in": "r²SCAN", "starting_structure": "a calculated one from the Alexandria database"}, "values": {"mean_charges_e": {"Ca": 1.33, "Mg": 1.41, "Rh": -2.41}, "charges_of_unlike_sites_e": {"Rh1": -1.89, "Rh2": -2.93}, "mean_basin_volumes_Å3": {"Ca": 14.3, "Mg": 7.3, "Rh": 38.1}}, "ground_state": {"method": "r²SCAN", "program": "our DFT code", "energy_above_hull_meV_per_atom": 92, "magnetic_order": "none"}, "run_times": {"this_property": ["Our DFT code, r²SCAN single point with Bader charges (11 atoms, 432 k-points): 24 s on 4 vCPUs (AMD EPYC)."]}}